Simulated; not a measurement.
{"formula": "CaB3O3(OH)5·4H2O", "space_group": "P2_1/c", "property": "relaxed structure and ground state", "method": {"name": "rVV10", "program": "VASP 6.6.1", "in_general": "The crystal is relaxed with density functional theory in VASP, a plane-wave PAW code, using rVV10, a nonlocal van der Waals functional, with spin. DFT starts from a learned potential's guess (PET-MAD or PET-OMat) where that lies near the starting structure, and from the starting structure too where the guess goes far. A few collinear magnetic orders are tried wherever a moment survives, and the relaxation keeps the starting symmetry unless such an order lowers it. All this is at 0 K, for perfectly ordered crystals, without zero-point energy, spin–orbit coupling or a Hubbard U. VASP gives the energies, forces and stresses, and our own optimiser moves the atoms and the cell, with the stress corrected for the finite cutoff."}, "caution": "Some of these results are doubtful; see the notes after them.", "structure": {"cell": {"a": 8.384, "b": 11.423, "c": 10.932, "beta": 113.27}, "sites": [["Ca", "4e", 0.1419, 0.1426, 0.0199], ["H", "4e", 0.0374, 0.7022, 0.7972], ["H", "4e", 0.1995, 0.7205, 0.0259], ["H", "4e", 0.1978, 0.0469, 0.4221], ["H", "4e", 0.1685, 0.0998, 0.5923], ["H", "4e", 0.2866, 0.1028, 0.2908], ["H", "4e", 0.3355, 0.5966, 0.6507], ["H", "4e", 0.3496, 0.5904, 0.8483], ["H", "4e", 0.3503, 0.1436, 0.5944], ["H", "4e", 0.3856, 0.0805, 0.8978], ["H", "4e", 0.3719, 0.7239, 0.8304], ["H", "4e", 0.3431, 0.2362, 0.3105], ["H", "4e", 0.4472, 0.6361, 0.1934], ["H", "4e", 0.5017, 0.6525, 0.4824], ["B", "4e", 0.0142, 0.5271, 0.7511], ["B", "4e", 0.188, 0.6096, 0.4441], ["B", "4e", 0.2385, 0.5816, 0.23], ["O", "4e", 0.0006, 0.6527, 0.717], ["O", "4e", 0.0355, 0.5349, 0.3773], ["O", "4e", 0.1029, -0.0048, 0.68], ["O", "4e", 0.117, 0.7237, 0.4637], ["O", "4e", 0.1951, 0.4972, 0.8431], ["O", "4e", 0.2219, 0.1509, 0.5449], ["O", "4e", 0.2924, 0.6273, 0.3576], ["O", "4e", 0.324, 0.6096, 0.1483], ["O", "4e", 0.3008, 0.5503, 0.5681], ["O", "4e", 0.3376, 0.1676, 0.2535], ["O", "4e", 0.383, 0.1545, 0.9418], ["O", "4e", 0.4244, 0.6479, 0.8255]], "relaxed_in": "rVV10", "starting_structure": "one from the Crystallography Open Database (Clark, Acta Crystallographica, 1959, doi:10.1107/S0365110X59000457), to which we added H by geometry", "before_relaxation": {"space_group": "P2_1/c", "cell": {"a": 8.405, "b": 12.06, "c": 10.63, "beta": 114}, "sites": [["Ca", "4e", 0.16, 0.129, 0.022], ["H", "4e", 0.0565, 0.7186, 0.7778], ["H", "4e", 0.154, 0.7328, 0.0218], ["H", "4e", 0.2016, 0.0012, 0.4505], ["H", "4e", 0.2063, 0.1214, 0.6147], ["H", "4e", 0.2621, 0.113, 0.2819], ["H", "4e", 0.3215, 0.5918, 0.6401], ["H", "4e", 0.3351, 0.6268, 0.8426], ["H", "4e", 0.3404, 0.1774, 0.5594], ["H", "4e", 0.3449, 0.0835, 0.882], ["H", "4e", 0.3817, 0.7485, 0.8033], ["H", "4e", 0.3879, 0.2204, 0.3163], ["H", "4e", 0.4121, 0.5927, 0.134], ["H", "4e", 0.4874, 0.6446, 0.5036], ["B", "4e", 0.024, 0.533, 0.768], ["B", "4e", 0.165, 0.608, 0.427], ["B", "4e", 0.211, 0.578, 0.206], ["O", "4e", 0.01, 0.652, 0.72], ["O", "4e", 0.018, 0.532, 0.361], ["O", "4e", 0.081, 0.01, 0.664], ["O", "4e", 0.088, 0.708, 0.457], ["O", "4e", 0.213, 0.514, 0.863], ["O", "4e", 0.216, 0.166, 0.54], ["O", "4e", 0.248, 0.631, 0.326], ["O", "4e", 0.29, 0.601, 0.123], ["O", "4e", 0.296, 0.56, 0.548], ["O", "4e", 0.356, 0.15, 0.264], ["O", "4e", 0.385, 0.149, 0.943], ["O", "4e", 0.414, 0.669, 0.812]]}}, "values": {"volume_Å3_per_atom": 8.29, "density_g_per_cm3": 1.92, "formation_energy_eV_per_atom": -1.62, "band_gap_eV": 4.83, "least_direct_gap_eV": 4.83, "magnetic_order": "none"}, "notes_on_the_results": {"notes": ["Relaxed CaB₃O₃(OH)₅·4H₂O: space group P2_1/c, 116 atoms in the primitive cell, 8.29 Å³ per atom, 1.92 g/cm³", "Neighbours: Ca has 8 O at 2.39 to 2.52 Å. H1, H2, H4, H6, H10, H11 and H13 have 1 O at 0.98 to 1.00 Å, and face 1 O at 1.75 to 1.89 Å (O–H···O 166 to 174°). H3, H5, H7, H8 and H12 have 1 O at 0.99 to 1.02 Å, and face 1 O at 1.60 to 1.74 Å (O–H···O 165 to 177°). H9 has 1 O at 0.98 Å, and faces 1 O at 2.48 Å (O–H···O 148°). B1 and B2 have 4 O at 1.47 to 1.53 Å. B3 has 3 O (1 at 1.37 and 2 at 1.39 Å). O1, O4 and O9 have 1 H at 0.98 to 0.99 Å, 1 B at 1.48 Å and 1 Ca at 2.39 to 2.52 Å. O2 has 2 B at 1.47 and 1.48 Å (128° apart) and 2 Ca at 2.50 and 2.51 Å. O3 and O7 have 2 B at 1.37 to 1.53 Å (122 to 124° apart). O5 and O8 have 1 H at 0.99 to 1.00 Å and 1 B at 1.39 to 1.49 Å. O6, O10 and O11 have 2 H at 0.98 to 1.02 Å (101 to 106° apart) and 1 Ca at 2.44 to 2.49 Å. O12 has 2 H at 0.98 and 1.01 Å (103° apart). The shortest Ca–Ca distance is 3.96 Å.", "The strongest bonds, judged by their lengths, form separate Ca₂H₂₂B₆O₂₂ and H₂O groups, and the shortest contact between those is H–O at 1.66 Å. Between atoms other than H it is O–O at 2.64 Å.", "DFT ends in this structure from the starting structure. From a learned potential's guess it ends with 100 of the 116 atoms over 0.15 Å from their places here, by up to 1.00 Å for H, in a cell that is strained by up to 6%. That is 328 meV lower for all 116 atoms together, though on another k-mesh.", "Formation energy: −1.620 eV per atom, from fcc Ca (space group Fm-3m), H₂ molecules, α-rhombohedral B (space group R-3m) and O₂ molecules.", "Magnetism: no moments survive from a start with parallel spins.", "Band gap (rVV10): 4.83 eV, direct, at Γ."]}, "run_times": {"this_calculation": ["The learned potential PET-MAD, first guess at the structure, which DFT may not use (116 atoms): 77 s on 4 vCPUs (AMD EPYC).", "VASP, rVV10 single point, 2 runs (116 atoms, 6 k-points, spin-polarised, light settings): 11 to 16 min each on 32 vCPUs (AMD EPYC).", "The learned potential PET-OMat, finite-difference Hessian to precondition DFT's relaxation, 6 runs (116 atoms): 51 to 63 s each on 4 vCPUs (AMD EPYC), summing to 5.8 min.", "VASP, rVV10 relaxation, 5 runs (116 atoms): from 15 min (4 k-points, 3 steps) to 43 min (24 k-points, 3 steps) on 32 vCPUs, summing to 2.6 h.", "VASP, rVV10 relaxation, unconverged (116 atoms, 4 k-points, 26 steps): 2.4 h on 32 vCPUs (AMD EPYC).", "VASP, rVV10 single point with band energies (116 atoms, 12 k-points, bands at 60 k-points): 56 min on 32 vCPUs (Intel Xeon).", "Together these used 205 vCPU-hours."]}}